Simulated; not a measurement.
{"formula": "MgZnF4", "space_group": "Pnc2", "property": "refractive index and optical absorption", "method": {"name": "r²SCAN by independent particles, moved to HSE06's gap, without excitons, local fields, phonons or spin–orbit coupling", "program": "dft", "known_error": "In our tests on 54 crystals with direct gaps over 1.2 eV, it missed the refractive index measured below the gap by 3% on average, while Abbe numbers were about a quarter too high, and absorption near the edge was often only half the measured."}, "notes": ["The onsets rest on HSE06's gap, which is too narrow in such halides, and leave out excitons, which lower a real edge and so take back part of that error. In our tests on five, that gap lay from 1.5 eV under the measured edge of absorption to 0.3 above it.", "The remaining notes are on the crystal's structure and ground state.", "The gap of a halide in r²SCAN is typically 25 to 35% too narrow, by our tests."], "structure": {"cell": {"a": 5.096, "b": 4.63, "c": 5.606}, "sites": [["Mg", "2a", 0, 0, 0], ["Zn", "2b", 0.5, 0, 0.3183], ["F", "4c", 0.1631, 0.2331, 0.2685], ["F", "4c", 0.3268, 0.7276, 0.5407]], "relaxed_in": "r²SCAN", "starting_structure": "a calculated one from the Alexandria database"}, "values": {"refractive_index_at_long_wavelengths": 1.44, "electronic_permittivity": 2.08, "refractive_index_at_589_nm": 1.45, "refractive_index_at_589_nm_by_polarisation": {"along a": 1.45, "along b": 1.44, "along c": 1.45}, "birefringence_at_long_wavelengths": 0.011, "birefringence_at_589_nm": 0.012, "abbe_number": 110, "onset_of_direct_absorption_at_1_per_μm_eV": 8.39, "onset_above_band_gap_eV": 1.07, "onset_of_direct_absorption_at_10_per_μm_eV": 8.94, "direct_absorption_at_589_nm_per_μm": 0, "efficiency_of_an_ideal_solar_cell_0.5_μm_thick_by_direct_absorption_percent": 0.0}, "measured": ["Measured on MgZnF4 (phase not stated): refractive index 1.41 (at 589 nm, greatest principal value).", "Measured on MgZnF4 (phase not stated): refractive index 1.4 (single crystal, at 589 nm, in the basal plane).", "Measured on MgZnF4 (phase not stated): refractive index 1.41 (single crystal, at 589 nm, along c).", "Measured on MgZnF4 (phase not stated): refractive index 1.4 (at 589 nm, middle principal value)."], "ground_state": {"method": "r²SCAN", "program": "dft", "energy_above_hull_meV_per_atom": 6, "magnetic_order": "none"}, "notes_on_the_results": {"notes": ["Every transition is moved up by 1.80 eV, which makes the least direct gap 7.34 eV, as in HSE06. The band gap in HSE06 is 7.31 eV, and without phonons nothing is absorbed between the two.", "The transition across r²SCAN's least direct gap, at Γ, is forbidden or nearly so: its Kane energy 2|p|²/m is under 0.01 eV. The first transition at that point whose mean Kane energy is 1 eV or more lies 1.06 eV higher.", "Direct absorption that is under 1 per μm, but can still matter in a thick piece, begins at the least direct gap of 7.34 eV.", "Some polarisation reaches 1 per μm at 8.28 eV, and at 8.42 eV all of them do, a spread of 0.15 eV. By axis, it is first reached at 8.37 eV along a, 8.42 eV along b and 8.28 eV along c.", "Up to 14 eV, the mean ε₂, smoothed, has a peak of 0.91 at 11.3 eV."]}, "run_times": {"this_property": ["HSE06 single point with band energies (12 atoms, 54 k-points, bands at 4 k-points): 16 s on 16 vCPUs (AMD EPYC).", "r²SCAN single point with independent-particle optics, 2 runs (12 atoms, 120 k-points): 17 s (1 k-point for the optics, 23 empty bands) and 2.0 min (34 empty bands) on 4 vCPUs (AMD EPYC).", "Together these used 14 vCPU-minutes."]}}